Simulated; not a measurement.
{"formula": "Sc5Co2Cu", "space_group": "I4/mcm", "property": "Bader charges", "method": {"name": "r²SCAN, with Bader's analysis of the density", "program": "our DFT code", "known_error": "In our tests on over 100 crystals, our DFT code's and VASP's mean charges of an element differed by 0.01 e in the median, and by about 0.3 e at most, in perchlorates, where our DFT code's match a calculation with all the electrons."}, "notes": ["Sites are numbered by element in the order of the structure's list, and are given only where an element's atoms differ by 0.05 e or more.", "A Bader charge is not an oxidation state: in a salt it's usually smaller, and in an alloy it also counts how the atoms share the space.", "Our own script averages the atoms' charges, and gives any maximum of the density on a bond between two like atoms of a non-metal or metalloid to those atoms.", "Electrons between the atoms, as in an electride, count as an atom's unless the density has a maximum there.", "The remaining notes are on the crystal's structure and ground state.", "r²SCAN puts the magnetic metals Cr, Fe and Co too low in energy beside many of their compounds, so one that has been made can seem unstable, most of all where that element is among its competing phases."], "caution": "The crystal's structure or ground state is in some doubt; see the notes after the results.", "values": {"mean_charges_e": {"Sc": 1.3, "Co": -2.24, "Cu": -1.95}, "charges_of_unlike_sites_e": {"Sc1": 1.35, "Sc2": 1.28}, "mean_basin_volumes_Å3": {"Sc": 13.1, "Co": 25.6, "Cu": 28.8}, "electrons_outside_the_atoms_per_formula_unit": 0.05}, "structure": {"cell": {"a": 7.094, "c": 11.634}, "sites": [["Sc", "4c", 0, 0, 0], ["Sc", "16l", 0.1587, 0.6587, 0.1399], ["Co", "8h", 0.3633, 0.8633, 0], ["Cu", "4a", 0, 0, 0.25]], "relaxed_in": "r²SCAN", "starting_structure": "a calculated one from the Alexandria database"}, "ground_state": {"method": "r²SCAN", "program": "our DFT code", "energy_above_hull_meV_per_atom": 72, "magnetic_order": "ferromagnetic"}, "notes_on_the_results": {"notes": ["The density has maxima away from the nuclei, whose 0.05 electrons per formula unit belong to no atom.", "The remaining notes are on the crystal's structure and ground state.", "DFT often gives a metal weak moments that the real one lacks, so this one's may not be real."]}, "run_times": {"this_property": ["Our DFT code, r²SCAN single point with Bader charges (16 atoms, 300 k-points, spin-polarised): 60 s on 16 vCPUs (AMD EPYC)."]}}